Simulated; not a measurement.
{"fragment": "NH2NH", "formula": "H3N2", "face": "Pt(111)", "about": "Part of a network of reactions for the thermal atomic layer deposition of Pt on itself. The slab was cut from the crystal at rev-vdW-DF2's lattice (a = 3.954 Å), and is 6.8 Å thick, with its lowest 50% of atoms held. In rev-vdW-DF2's tests of this slab with Cl, CO and an adatom, a finer k-mesh than the energies' moved an energy of adsorption by up to 0.02 eV (1.5%), a wider cell (where the site was the same) by 0.03 eV (1.7%), and more held layers by 0.04 eV (2.7%), where the percentages are of those energies' mean size.", "method": "Plane-wave PAW DFT. rev-vdW-DF2 made the structures and vibrations, from starts that learned potentials proposed, and r²SCAN+rVV10, optB88-vdW and RPBE are single points on those structures. optB88-vdW is close kin to rev-vdW-DF2, so their agreement shows little, and RPBE has no dispersion, so it binds large fragments too weakly. A star marks what is adsorbed. Each fragment is alone in its cell on a clean face, where a film that grows is crowded and rough. Energies are electronic, with no zero-point energy unless they say so. The slab is Pt76, with its lowest 38 atoms held, in a cell of 1.29 nm² by 22.5 Å, with a dipole correction. Its k-mesh is 2×2 shifted for structures and 3×3 shifted for energies, which are extrapolated from a Gaussian smearing of 0.2 eV. Each energy had a search for lower electronic states. rev-vdW-DF2's also tested for a magnet, and the other methods have spin only where it found one. Free molecules and solids were relaxed in rev-vdW-DF2 too, in cells and meshes of their own, and each method has one cutoff for them and the slab. Atoms count as bonded within 1.22 times the sum of their covalent radii plus 0.1 Å, and hollows of different stacking aren't told apart. Wavenumbers are with the slab held still, so by the reduced mass the stretch of a bond to one of its atoms is too low, by up to about half where that atom is much the lighter.", "search": "The learned potential PET-MAD relaxed 40 starts, which were made by docking it at random sites. It then tried 16 changes to the lowest. Another learned potential relaxed 96 more starts. DFT relaxed 2 of the proposed structures.", "known_errors": ["Against 9 binding energies of H, O and small molecules on Ru, Rh and Ir, derived from measurements, the mean absolute error was 0.33 eV (29% of the mean size) in rev-vdW-DF2, 0.49 (43%) in r²SCAN+rVV10, 0.33 (29%) in optB88-vdW and 0.29 (25%) in RPBE. In rev-vdW-DF2, all of them were too strong. RPBE's error is mostly that of NH₃ and two alkanes, which it binds too weakly or not at all. In rev-vdW-DF2, 7 differences between them of over 0.2 eV (0.61 on average) were 25% off, and 100% had the right sign. So rev-vdW-DF2 missed our pass mark (0.2 eV and 25%, with differences under 50% off and 85% right in sign). Trends between faces are barely tested. No measured case had a halogen, a precursor or a large ligand, or was on Mo or a compound.", "A random 75 early fragments were searched again, about three times as hard and from another seed. In rev-vdW-DF2 that found a state over 0.1 eV lower (3% of a mean formation energy) in 6 of them, by at most 0.8 eV. The larger ones among them had had about 50 to 65 starts on PET-MAD, where later ones have 112."], "formation_energy_eV": {"reaction": "2 NH3(g) → NH2NH* + 1.5 H2(g)", "rev-vdW-DF2": 0.79, "r²SCAN+rVV10": 0.65, "optB88-vdW": 0.85, "RPBE": 1.92, "range": "1.27 eV, 121% of their mean size (0.20 eV without RPBE)", "signs": "agree"}, "in_rev-vdW-DF2": {"bonded": "N to 2 Pt; N to 1 Pt", "bonds_to_the_slab_Å": {"N1–Pt(s)": [2.09, 2.09], "N3–Pt(s)": [2.12]}, "own_bonds_Å": {"N1–H2": 1.03, "N1–N3": 1.45, "N3–H4": 1.03, "N3–H5": 1.03}, "bader_charge_e": -0.03, "bader_charges_e": {"N1": -0.59, "H2": 0.39, "N3": -0.63, "H4": 0.4, "H5": 0.4}, "work_function_eV": {"clean": 5.95, "with_it": 4.93}, "d_band_centre_of_the_bonded_atoms_when_clean_eV": -2.18, "largest_move_of_a_slab_atom_Å": 0.21, "wavenumbers_cm-1": "207 267 386 387 496 671 757 886 1069 1206 1291 1538 3270 3323 3366", "poses_and_their_eV_above_it_on_the_structures_mesh": [["N to 2 Pt; N to 1 Pt", 0.0], ["N to 1 Pt (×2)", 0.26]], "structure_Å": "N1 0.00 0.00 1.50; H2 0.25 0.57 2.32; N3 -0.55 -1.28 1.90; H4 0.14 -1.82 2.43; H5 -1.42 -1.15 2.43; Pt(s) -1.19 0.92 0.05; Pt(s) 1.49 -0.24 0.05; Pt(s) -0.94 -2.17 0.01"}, "run_times": ["a search for a fragment's poses with the learned potential PET-MAD (81 atoms): 159 s on 16 vCPUs (AMD EPYC).", "relaxations with a learned potential, and not DFT (81 atoms): 7 s on one shared H100.", "rev-vdW-DF2 relaxation of a slab, 3 runs (76 to 81 atoms): 85 to 434 s each on 16 vCPUs (Intel Xeon).", "rev-vdW-DF2 single point on a slab, with a search for lower electronic states, 3 runs (76 to 81 atoms): 46 to 1,557 s each on 16 vCPUs (AMD EPYC, Intel Xeon).", "r²SCAN+rVV10 single point on a slab, with a search for lower electronic states, 2 runs (76 to 81 atoms): 208 to 297 s each on 16 vCPUs (AMD EPYC, Intel Xeon).", "optB88-vdW single point on a slab, with a search for lower electronic states, 2 runs (76 to 81 atoms): 71 to 80 s each on 16 vCPUs (AMD EPYC).", "RPBE single point on a slab, with a search for lower electronic states, 2 runs (76 to 81 atoms): 78 to 147 s each on 16 vCPUs (AMD EPYC, Intel Xeon).", "rev-vdW-DF2 force constants of an adsorbate by finite differences in the DFT code (81 atoms): 2,020 s on 16 vCPUs (Intel Xeon)."]}